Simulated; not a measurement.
{"formula": "LuPoBr", "space_group": "Pmmn", "property": "effective masses", "method": {"name": "r²SCAN+rVV10 without spin–orbit coupling or phonons, as the bare bands' conductivity masses, averaged over each edge's carriers at 300 K", "program": "The DFT code and BoltzTraP2 26.3.1", "known_error": "Without spin–orbit coupling, masses in compounds of Tl, Pb, Bi, Po or At can be far off, and in our tests on two lead chalcogenides were about four times the measured ones or more."}, "notes": ["The layers lie in the ab plane.", "A carrier's mass is the harmonic mean over directions.", "The distance to the next band is the least at one k-point, among the states within 0.1 eV of the edge.", "Spin–orbit coupling on its heavy atoms can change the masses markedly.", "Coordinates of k are in the reciprocal axes of the conventional cell.", "The remaining notes are on the crystal's structure and ground state.", "Nearly all the compounds of Po from which the hull is built are copies of like elements' compounds, so a missing competing phase is likelier than usual.", "The ground state's two gaps alone don't show whether spin–orbit coupling has inverted the bands.", "Without spin–orbit coupling, the gap in r²SCAN+rVV10 of a compound of Pb, Bi or Po can be far wider than the real one, as it is in PbTe and Bi₂Te₃.", "With spin–orbit coupling a gap in r²SCAN+rVV10 is usually too narrow, unless the bands are inverted, so it needn't be nearer the real one than the gap without."], "structure": {"origin_choice": 2, "cell": {"a": 4.143, "b": 6.126, "c": 8.111}, "sites": [["Lu", "2a", 0.25, 0.25, 0.141], ["Po", "2b", 0.25, 0.75, 0.1429], ["Br", "2b", 0.25, 0.75, 0.6335]], "relaxed_in": "r²SCAN+rVV10", "starting_structure": "a guess, made by putting other elements into another crystal's structure, with its cell estimated from like compounds, by learned potentials and a fit to DFT's volumes"}, "values": {"electron_mass_mₑ": 0.7, "electron_masses_by_direction_mₑ": {"along b": 0.44, "along a": 0.73, "along c": 1.6}, "electron_mass_within_layers_mₑ": 0.54, "electron_density_of_states_mass_mₑ": 1.3, "effective_density_of_conduction_states_at_300_K_per_cm3": 3.6e+19, "conduction_bottom_at": "zone-boundary point k = (0.5, 0, 0)", "distance_to_the_next_conduction_band_eV": 0.0, "hole_mass_mₑ": 0.36, "hole_masses_by_direction_mₑ": {"along a": 0.17, "along b": 0.47, "along c": 8.2}, "hole_mass_within_layers_mₑ": 0.25, "hole_density_of_states_mass_mₑ": 0.74, "effective_density_of_valence_states_at_300_K_per_cm3": 1.6e+19, "valence_top_at": "zone-boundary point k = (0, 0, 0.5)", "distance_to_the_next_valence_band_eV": 0.9}, "ground_state": {"method": "r²SCAN+rVV10", "program": "dft", "energy_above_hull_meV_per_atom": 34, "magnetic_order": "none"}, "run_times": {"this_property": ["r²SCAN+rVV10 single point with band energies, 2 runs (6 atoms, 54 k-points): 9 s (bands at 1 k-point) and 15 s (bands at 60 k-points) on 4 vCPUs (AMD EPYC).", "r²SCAN+rVV10 single point with band energies, 5 runs (6 atoms, 54 k-points): from 11 s (bands at 320 k-points) to 20 s (bands at 256 k-points) on 16 vCPUs, summing to 80 s.", "BoltzTraP2, band interpolation and Boltzmann transport (6 atoms, 3 bands, 715 irreducible k-points): 21 s on 4 vCPUs (AMD EPYC).", "Together these used 24 vCPU-minutes."]}}